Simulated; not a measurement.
{"formula": "CaSiO3", "space_group": "C2/c", "property": "Seebeck coefficient against doping and temperature", "of": {"carriers": "electrons"}, "method": {"name": "Boltzmann equation at a constant relaxation time, on r²SCAN's bands with spin–orbit coupling", "program": "The DFT code and BoltzTraP2 26.3.1", "known_error": "In our only tests with gaps over 1 eV in r²SCAN, on three oxides and TiCoSb, whose gaps reach 2.2 eV, it fell short of all 14 measured coefficients, typically by a third. Our checks add no k-points between the lines that a note describes, so a value can occasionally be off by several times what they show, above all where many bands cross near an edge, as in a supercell."}, "notes": ["Each mass is that of one parabolic band with as many electrons and the same conductivity or Seebeck coefficient.", "The values without an axis are for grains of all orientations side by side. In so low a symmetry the axes are the conductivity's principal ones, which are found anew at each doping and temperature.", "While one sign of carrier conducts, the coefficient depends on how the relaxation time changes with energy, and not on its length. The second set of values has scattering in proportion to the density of states, which in doped crystals missed measurements by more, nearly always falling short, and sometimes had the wrong sign.", "The highest power factor is sought among the dopings of 10¹⁷ to 10²¹ per cm³ that give the coefficient the carriers' own sign, and leave the Fermi level within 0.5 eV of the gap.", "Doping only moves the Fermi level in the static crystal's bands, which is crude at 10²¹ per cm³. Phonon drag and polarons are left out, and whether the crystal can be so doped or so heated isn't calculated.", "The remaining notes are on the crystal's structure and ground state.", "A real form can lie above another if it is made at high pressure or temperature. DFT can also misrank two forms, as r²SCAN puts rutile above anatase, and hcp Co above bcc.", "The gap in r²SCAN is typically 20 to 30% too narrow, by our tests."], "caution": "The crystal's structure or ground state is in some doubt; see the notes after the results.", "structure": {"cell": {"a": 11.806, "b": 6.846, "c": 10.513, "beta": 111.26}, "sites": [["Ca", "4c", 0.25, 0.25, 0], ["Ca", "8f", 0.0869, 0.2407, 0.499], ["Si", "4e", 0, 0.8407, 0.25], ["Si", "8f", 0.1281, 0.4528, 0.2447], ["O", "4e", 0, 0.3581, 0.25], ["O", "8f", 0.0499, 0.0558, 0.8948], ["O", "8f", 0.1116, 0.3061, 0.7477], ["O", "8f", 0.1277, 0.4043, 0.096], ["O", "8f", 0.2293, 0.3989, 0.3876]], "relaxed_in": "r²SCAN", "starting_structure": "a measured one from the Crystallography Open Database"}, "values": {"net_doping_per_cm3": [1e+18, 1e+19, 1e+20, 1e+21], "seebeck_coefficient_microvolt_per_K": {"300 K": [-400, -209, -66, null], "600 K": [-490, -294, -121, null], "900 K": [-543, -347, -163, null]}, "seebeck_coefficient_with_scattering_by_density_of_states_microvolt_per_K": {"300 K": [-355, -169, -43, null], "600 K": [-443, -249, -85, null], "900 K": [-494, -298, -120, null]}, "seebeck_coefficient_by_axis_microvolt_per_K": {"best conducting": {"300 K": [null, null, -67, null], "600 K": [-490, -295, -122, null], "900 K": [-544, -347, -163, null]}, "second": {"300 K": [-400, -209, -66, null], "600 K": [-490, -295, -121, null], "900 K": [-544, -347, -163, null]}, "third": {"300 K": [-400, -209, -66, null], "600 K": [-490, -294, -121, null], "900 K": [-543, -346, -163, null]}}, "conductivity_over_relaxation_time_1e18_per_ohm_m_s": {"300 K": [0.057, 0.57, 5.5, null], "600 K": [0.056, 0.56, 5.4, null], "900 K": [0.054, 0.54, 5.3, null]}, "conductivity_over_relaxation_time_by_axis_1e18_per_ohm_m_s": {"best conducting": {"300 K": [null, null, 5.5, null], "600 K": [0.056, 0.56, 5.4, null], "900 K": [0.055, 0.55, 5.3, null]}, "second": {"300 K": [0.058, 0.57, 5.5, null], "600 K": [0.056, 0.56, 5.4, null], "900 K": [0.055, 0.55, 5.3, null]}, "third": {"300 K": [0.057, 0.56, 5.4, null], "600 K": [0.055, 0.55, 5.3, null], "900 K": [0.054, 0.53, 5.2, null]}}, "fermi_level_above_the_conduction_band_bottom_eV": {"300 K": [-0.05, 0.01, 0.15, null], "600 K": [-0.17, -0.04, 0.14, null], "900 K": [-0.3, -0.11, 0.12, null]}, "conductivity_mass_in_electron_masses": {"300 K": [0.49, 0.49, 0.51, null], "600 K": [0.5, 0.51, 0.52, null], "900 K": [0.52, 0.52, 0.53, null]}, "seebeck_mass_in_electron_masses": {"300 K": [0.48, 0.48, 0.49, null], "600 K": [0.49, 0.49, 0.49, null], "900 K": [0.49, 0.49, 0.5, null]}, "highest_power_factor_over_relaxation_time_1e10_W_per_m_K2_s": {"300 K": 2.9, "600 K": 8.0, "900 K": 14}, "doping_at_that_power_factor_per_cm3": {"300 K": 3e+19, "600 K": 8e+19, "900 K": 1e+20}, "seebeck_coefficient_at_that_power_factor_microvolt_per_K": {"300 K": -132, "600 K": -134, "900 K": -137}, "gap_of_these_bands_eV": 5.45}, "ground_state": {"method": "r²SCAN", "program": "dft", "energy_above_hull_meV_per_atom": 17, "magnetic_order": "none"}, "notes_on_the_results": {"notes": ["The bands have a gap of 5.45 eV, against a gap of 5.45 eV without spin–orbit coupling.", "Within 0.3 eV of their bottom, the conduction bands have minima at Γ (one valley).", "The sums count the calculated bands' states within 1.2 eV of the band edges, with BoltzTraP2's limit on the Fermi function's argument (fd._FD_XMAX) set to 60. For the second set, our script finds the mean squared velocity at each energy in bins of 0.005 meV, on up to eight randomly shifted k-meshes.", "BoltzTraP2 interpolated the bands from 468 k-points that symmetry leaves distinct, and misses further points near the edges by about 1 meV. The crystal's lattice planes lie up to 9.8 Å apart, so each k-point near a band edge was put on a line of 12 across the zone, at right angles to those planes. As a check, the sums were repeated with lines of half as many, and with a Fourier series that is smoother from one line to the next, each time with other random shifts. That changes the given tables of Seebeck coefficients and conductivities by 5% or less, with a coefficient's size taken as at least 86 μV/K and at most 500. Any that it changes by over 5%, or doesn't give, is null, as is an axis's coefficient wherever its conductivity is. So is any mass or power factor that rests on one, or itself changes by over 10%, or whose best doping isn't settled.", "A Seebeck coefficient is also null where the Fermi level would lie over 0.5 eV beyond the gap, which wasn't calculated.", "The remaining notes are on the crystal's structure and ground state.", "The crystal lies 17 meV per atom above another structure of this formula, a measured one (COD 9005777) in space group P-1."]}, "run_times": {"this_property": ["r²SCAN+SOC single point with band energies, 5 runs (30 atoms, 24 k-points): from 55 s (bands at 30 k-points) to 6.7 min (bands at 153 k-points) on 16 vCPUs, summing to 16 min.", "BoltzTraP2, band interpolation and Boltzmann transport, 3 runs (30 atoms, 19 bands): from 27 s (468 irreducible k-points) to 36 s (297 irreducible k-points) on 4 vCPUs (AMD EPYC), summing to 96 s.", "BoltzTraP2, band interpolation and search for valleys (30 atoms, 19 bands, 168 irreducible k-points): 4 s on 4 vCPUs (AMD EPYC).", "Together these used 4.4 vCPU-hours."]}}